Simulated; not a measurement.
{"formula": "Mn5Co", "space_group": "Cmmm", "property": "electric field gradients and quadrupole couplings", "method": {"name": "r²SCAN", "program": "dft", "known_error": "In our tests on 74 crystals, none a known magnet or with a U, 83 quadrupole couplings lay typically 10% from the measured ones, but small ones can be far off, and in four salts with nearly degenerate d orbitals Fe's Mössbauer splittings were mostly 1.6 to 3 times too large."}, "notes": ["The gradients are for atoms at rest. Vzz is the tensor's principal value of largest size. A coupling is the size of eQVzz/h, for the isotope's tabulated quadrupole moment Q (Stone, IAEA, INDC(NDS)-0833, 2021). A site's number counts its element's sites in the structure's order.", "The gradients are those of the magnetic state, whose order, uneven filling of the orbitals or slight distortion can give a site a gradient or an asymmetry that the structure's symmetry forbids. Where it makes a site's atoms differ, the largest is given. An NQR line leaves out the hyperfine field of that order, which would split it.", "The remaining notes are on the crystal's structure and ground state.", "r²SCAN puts the magnetic metals Cr, Fe and Co too low in energy beside many of their compounds, so one that has been made can seem unstable, most of all where that element is among its competing phases.", "r²SCAN can give a metal moments that are too large, or that the real one lacks, and can choose the wrong order.", "r²SCAN's large moments on Mn made several metals' volumes over 5% too large in our tests."], "caution": "Some of these results are doubtful; see the notes after them.", "structure": {"cell": {"a": 4.245, "b": 9.043, "c": 4.244}, "sites": [["Mn", "2a", 0, 0, 0], ["Mn", "4i", 0, 0.3375, 0], ["Mn", "4j", 0, 0.1666, 0.5], ["Co", "2c", 0.5, 0, 0.5]], "relaxed_in": "r²SCAN", "starting_structure": "a calculated one from the Alexandria database"}, "values": {"sites": {"Mn1": {"Vzz_1e21_V_per_m2": -0.45, "asymmetry": 0.44, "isotope": "55Mn", "quadrupole_coupling_size_MHz": 3.58, "highest_NQR_line_MHz": 1.04}, "Mn2": {"Vzz_1e21_V_per_m2": 1.24, "asymmetry": 0.81, "isotope": "55Mn", "quadrupole_coupling_size_MHz": 9.9, "highest_NQR_line_MHz": 2.7}, "Mn3": {"Vzz_1e21_V_per_m2": 1.1, "asymmetry": 0.78, "isotope": "55Mn", "quadrupole_coupling_size_MHz": 8.81, "highest_NQR_line_MHz": 2.42}, "Co": {"Vzz_1e21_V_per_m2": 0.53, "asymmetry": 0.84, "Vzz_axis": "along a", "isotope": "59Co", "quadrupole_coupling_size_MHz": 5.42, "highest_NQR_line_MHz": 1.07}}}, "ground_state": {"method": "r²SCAN", "program": "dft", "energy_above_hull_meV_per_atom": 52, "magnetic_order": "antiferromagnetic"}, "notes_on_the_results": {"notes": ["At Co, a coarser mesh of k-points changes the gradient by 12%.", "By Löwdin's projections, Co's d orbitals hold 7.83 electrons, and dxy + dx²−y² − (dxz + dyz)/2 − dz² is +0.02, with z along the axis of Vzz. These counts move charge from anions to cations, so they compare only between sites with like neighbours, and to about 0.03 electron. A positive imbalance makes Vzz more positive, but uneven p orbitals, which aren't counted, often outweigh it.", "At Mn1, Mn2 and Mn3, a coarser mesh of k-points may change the gradient by up to a quarter, or by 0.04 × 10²¹ V/m² where it is small.", "Where the asymmetry is near 1, Vzz's sign and axis say little.", "The remaining notes are on the crystal's structure and ground state.", "The crystal's relaxation moved far from the starting structure."]}, "run_times": {"this_property": ["r²SCAN single point with electric field gradients, 2 runs (12 atoms, spin-polarised): 23 s (512 k-points) and 39 s (1,100 k-points) on 16 vCPUs (AMD EPYC).", "r²SCAN single point (12 atoms, 512 k-points, spin-polarised): 29 s on 16 vCPUs (AMD EPYC).", "Together these used 24 vCPU-minutes."]}}